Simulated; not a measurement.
{"formula": "SrCuAs", "space_group": "P6_3/mmc", "property": "orbital make-up of the electronic states", "method": {"name": "r²SCAN, with Löwdin's projections of the states", "program": "our DFT code", "known_error": "In our tests on 61 crystals, our DFT code and VASP agreed within 0.05 eV on a centre and 1 point on a share nine times in ten, but another choice of orbitals often changes a share by 10 to 60% of itself, and typically moves a centre by 0.1 eV, or by 0.3 for an early metal's d and 0.7 for a metal's p."}, "notes": ["Our DFT code projects the states on free atoms' orbitals, made orthogonal by Löwdin's method, and our own script averages over energy, so counts and shares are approximate.", "A shell's centre is the mean energy of the middle 80% of its filled states, over all its element's atoms, and its marks are the means around their 10% and 90% points. Its count includes its share of the bonds, so a formally empty shell has one too.", "Energies are from the valence-band top, and states are counted down to −12 eV, or −17 for As 4s and As 4p. A shell may have gaps between its marks, so its centre is a mean and needn't be a level. Weight in a distant band can pull a mark far out, and the centre too.", "The shares of the highest filled and the lowest empty state are means over any states that are degenerate with them. Those within 0.3 eV can differ, since a flatter band nearby can outweigh that state.", "The rest of the states lies in shells that aren't named, such as most elements' outer s, or in no orbital, as between the atoms. Most metals' empty p shells aren't projected on, so their neighbours' counts and shares take in part of that weight.", "The empty d shell of Sr is projected on for the shares, and not for the counts.", "The d shell of Sr is wide enough to take in part of the neighbours' states, so its weight in the filled states can be too high."], "caution": "The crystal's structure or ground state is in some doubt; see the notes after the results.", "values": {"filled_shells": {"Cu 3d": {"electrons_per_atom": 9.8, "centre_eV": -3.41, "lower_mark_eV": -4.2, "upper_mark_eV": -2.3}, "As 4s": {"electrons_per_atom": 1.7, "centre_eV": -11.42, "lower_mark_eV": -11.8, "upper_mark_eV": -8.6}, "As 4p": {"electrons_per_atom": 4.7, "centre_eV": -3.25, "lower_mark_eV": -5.3, "upper_mark_eV": -1.5}}, "shares_within_0.3_eV_of_the_valence_band_top_percent": {"As 4p": 62, "Cu 3d": 25, "Sr 4d": 7, "the rest": 6}, "shares_within_0.3_eV_of_the_conduction_band_bottom_percent": {"Sr 4d": 74, "As 4p": 5, "Cu 3d": 1, "the rest": 20}, "shares_of_the_highest_filled_state_percent": {"As 4p": 69, "Cu 3d": 25, "the rest": 6}, "shares_of_the_lowest_empty_state_percent": {"Sr 4d": 79, "As 4p": 4, "the rest": 17}}, "structure": {"cell": {"a": 4.247, "c": 8.565}, "sites": [["Sr", "2a", 0, 0, 0], ["Cu", "2c", "1/3", "2/3", 0.25], ["As", "2d", "1/3", "2/3", 0.75]], "relaxed_in": "r²SCAN", "starting_structure": "a calculated one from the Materials Project"}, "ground_state": {"method": "r²SCAN", "program": "our DFT code", "energy_above_hull_meV_per_atom": 0, "magnetic_order": "none"}, "notes_on_the_results": {"notes": ["The remaining notes are on the crystal's structure and ground state.", "In r²SCAN, a gap as narrow as this crystal's is often half the real one, or less."]}, "run_times": {"this_property": ["Our DFT code, r²SCAN single point with density of states, 2 runs (6 atoms, 256 k-points, 1,575-point k-mesh for the density of states): 9 to 15 s each on 4 vCPUs (AMD EPYC).", "Of these, the runs added for the analysis of the shells used 36 vCPU-seconds.", "Of these, the runs added for the analysis of the band edges used 60 vCPU-seconds."]}}